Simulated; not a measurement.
{"formula": "PbTi2O6", "space_group": "C2/m", "property": "point defect", "of": {"defect": "Al on Pb's site"}, "method": {"name": "r²SCAN supercell at one k-point, searched from several starting structures in PBEsol, corrected for its size, and set against HSE06's band edges", "program": "VASP 6.6.1, with our DFT code for the band edges and the permittivity, and pydefect 0.10.1 for the correction", "known_error": "Twenty-four acceptors' levels were 0.26 eV from measured ones on average, and mostly too deep; formation energies were 0.5 eV off for Schottky and Frenkel pairs, nearly all in halides, and a like calculation of neutral oxygen vacancies was 0.8 eV off."}, "notes": ["Charges from +3 to −1 were calculated, in a supercell of 72 atoms whose images lie 9.8 Å apart. There, at one mean-value k-point, away from Γ, VASP relaxed 16 defect structures with PBEsol, and then, with r²SCAN, the best at each charge that the defect held. A relaxation stops, often at its first step in the second functional, once it is predicted to gain under 4 meV more in the first or 8 meV in the second, and that gain is counted. One that runs out of steps may have up to 50 meV left. The size correction (after Kumagai and Oba) uses a static permittivity of 19 to 50 by axis.", "This Al has no valence electron left to give once the defect's charge is −1, so at +3 the further holes are on the host's atoms. Only the nearest neighbours are listed, so longer bonds may be left out.", "The remaining notes are on the crystal's structure and ground state.", "The gap in r²SCAN is typically 20 to 30% too narrow, by our tests."], "caution": "Some of these results are doubtful; see the notes after them.", "values": {"host_band_gap_eV": 2.22, "stable_charges": [3, -1], "transition_levels": [{"charges": "+3/-1", "above_valence_band_eV": 1.31, "below_conduction_band_eV": 0.92}], "formation_energy_with_fermi_level_at_valence_band_top_eV": {"+3": -1.62, "0": 2.82, "-1": 3.61}, "formation_energy_with_fermi_level_in_mid_gap_eV": 1.72, "growth_for_these_energies": {"chemical_potentials_from_elements_at_0_K_eV": {"Al": -8.18, "Pb": -2.77}, "in_equilibrium_with": ["the phases into which the crystal would decompose, in its place", "solid PbO₂ from the Materials Project", "solid TiO₂ from the Materials Project", "solid Al₂O₃ from the Materials Project", "solid PbTi₃O₇ from the Materials Project"]}}, "structure": {"cell": {"a": 9.827, "b": 3.657, "c": 6.711, "beta": 115.84}, "sites": [["Pb", "2a", 0, 0, 0], ["Ti", "4i", 0.177, 0, 0.6155], ["O", "4i", 0.0156, 0, 0.6932], ["O", "4i", 0.2899, 0, 0.4145], ["O", "4i", 0.3484, 0, 0.8946]], "relaxed_in": "r²SCAN", "starting_structure": "a calculated one, made by putting other elements into a structure from the Materials Project or the Crystallography Open Database and relaxing it with the learned potential PET-OMat"}, "ground_state": {"method": "r²SCAN", "program": "our DFT code", "energy_above_hull_meV_per_atom": 17, "magnetic_order": "none"}, "notes_on_the_results": {"notes": ["Aligned by the mean electrostatic potential, HSE06's valence-band top lies 0.57 eV below r²SCAN's, and its conduction-band bottom 0.27 eV above r²SCAN's, whose gap is 1.38 eV with the supercell's settings. These values leave out spin–orbit coupling, which widens the ground state's gap by 0.02 eV. Unless it is said below, a deep level stays put while those edges move, so its depth changes by that edge's shift.", "The level (+3/−1) takes more than one electron at once (negative U), and there the charge +2 lies 0.83 eV higher by a hydrogen-like estimate, +1 lies 1.43 eV higher and 0 lies 0.52 eV higher.", "At a charge of −1, it has 6 O at 1.94 to 2.06 Å, where Pb had 6 O at 2.13 to 2.27 Å. At a charge of +3, it has 5 O at 1.89 to 1.97 Å, where Pb had 6 O at 2.13 to 2.27 Å (of which 2 O are now 3.88 Å away), and lies 0.7 Å off the site, and 2 O atoms have moved 1.2 Å away from the defect's site, and two O have formed a bond of 1.47 Å.", "By these energies the crystal can't form from O₂ at 1000 K and 1 bar (−1.10 eV for O), so, of the growths that its competing phases allow, the one that needs the least of that gas is taken, whether or not it is the best. These energies put the crystal 17 meV per atom above its competing phases of other formulas, which is within the functional's error, so it is taken as level with them, which narrows the chemical potentials' range or fixes them.", "With the Fermi level at the valence-band top, the formation energy is 2.42 eV at a charge of +1. By these runs that charge is never stable.", "With the Fermi level less than 0.54 eV above the valence-band top its energy is below zero, so it would form until it had pushed the Fermi level back."]}, "run_times": {"this_property": ["Our DFT code, r²SCAN single point (9 atoms, 100 k-points): 9 s on 4 vCPUs (Intel Xeon Platinum 8488C).", "Our DFT code, HSE06 single point with band energies (9 atoms, 144 k-points, bands at 1 k-point): 53 s on 16 vCPUs (AMD EPYC).", "Our DFT code, r²SCAN single point with band energies (9 atoms, 225 k-points, bands at 4 k-points): 12 s on 4 vCPUs (AMD EPYC).", "Our DFT code, r²SCAN DFPT Γ-point phonons, permittivity and Born charges with their ground state (9 atoms, 144 k-points, further k-points of its own for the field's response): 31 s on 16 vCPUs (AMD EPYC).", "pydefect, finite-size charge corrections, 17 runs: 2 to 3 s each on 4 vCPUs (Intel Xeon), summing to 36 s.", "Its runs, timed or not, include those on the perfect crystal, and any on an element, but not those behind its hull of competing phases."]}}